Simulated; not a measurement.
{"formula": "SrMg2MoN4", "space_group": "Pmn2_1", "property": "spin–orbit splittings at the band edges", "method": {"name": "r²SCAN with spin–orbit coupling", "program": "dft", "known_error": "In our tests on 11 semiconductors with no atom heavier than tellurium, r²SCAN's split-off energies were typically 5% under the measured ones (in Carrier and Wei, arXiv:cond-mat/0403409), while its gaps are usually too narrow, and its spin splittings have had only one test against measurement (Sakano et al., arXiv:1205.3005)."}, "notes": ["The bands, and so the gap, were made self-consistent with spin–orbit coupling, with no atom moved.", "Coordinates of k are in the reciprocal axes of the conventional cell.", "The remaining notes are on the crystal's structure and ground state.", "The gap in r²SCAN is typically 20 to 30% too narrow, by our tests."], "values": {"r²SCAN_gap_without_the_coupling_eV": 3.19, "r²SCAN_gap_with_the_coupling_eV": 3.18, "valence_top_at": "near k = (0, 0.5, 0.31)", "conduction_bottom_at": "near k = (0.5, 0.25, 0.5)", "valence_spin_splitting_meV": 0, "conduction_spin_splitting_meV": 0}, "structure": {"cell": {"a": 7.458, "b": 5.736, "c": 5.467}, "sites": [["Sr", "2a", 0, 0.1821, 0], ["Mg", "4b", 0.2467, 0.3286, 0.4843], ["Mo", "2a", 0, 0.8035, 0.4766], ["N", "2a", 0, 0.1313, 0.5218], ["N", "2a", 0, 0.7565, 0.1394], ["N", "4b", 0.2009, 0.6647, 0.6103]], "relaxed_in": "r²SCAN", "starting_structure": "a calculated one from the Alexandria database"}, "ground_state": {"method": "r²SCAN", "program": "dft", "energy_above_hull_meV_per_atom": 25, "magnetic_order": "none"}, "notes_on_the_results": {"notes": ["Without the coupling, neither edge is a threefold level that lies clear of the other bands, so no split-off energy is given.", "Spins at the valence edge: the band's two branches lie within 1 meV of each other. The edge is a valley away from the k-points at which time reversal makes them meet, so it has no linear coefficient. Of such points the band comes nearest to the edge at the zone-boundary point k = (0, 0.5, 0), 12 meV lower, near which its branches part by 2αk, with α of 0.06 eV Å along [1 0 0] and next to nothing across it.", "Spins at the conduction edge: the band's two branches lie within 1 meV of each other. The edge is a valley away from the k-points at which time reversal makes them meet, so it has no linear coefficient."]}, "run_times": {"this_property": ["r²SCAN+SOC single point with band energies (16 atoms, 36 k-points, with a search for the band edges over many further k-points): 54 s on 16 vCPUs (AMD EPYC)."]}}